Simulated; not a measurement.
{"kind": "the pinning of a ferroelectric domain wall by a point defect", "material": "AlN", "phase": "wurtzite (P6₃mc), whose non-polar parent has flat hexagonal layers. That phase is assumed, and needn't be the stable one, nor switch in practice", "condition": "on its own relaxed lattice", "wall": "180° wall on (21-30), an IDB* with a kink every 2½ cells, whose step moves those kinks", "defect": "Sc in place of Al paired with O in place of N, with a charge of +1", "site": "at (0.333, 0.667, 0) and (0.333, 0.667, 0.5) of the non-polar parent's cell", "method": "Plane-wave PAW DFT at 0 K, with no applied field and no zero-point energy, in our DFT code, whose builds are named with the runs below. The main method is r²SCAN+rVV10, on whose forces the structures were relaxed. The periodic cell has 216 sites and two walls, and is 27 Å long. Its vectors are held at the clean cell's, midway through a step. The defect repeats every 8.2 Å along the wall, one to 82 Å², and every energy is for that area. A uniform background balances its charge, with no correction. Its images make a charged sheet, whose field can attract a wall that is more polarisable than a domain. One wall was put at 8 places, 1.0 Å apart. At each, the defect began on its own site, wherever the switching had carried that, and its diffusion wasn't searched. Deep in a domain the defect lies 8.5 Å or more from either wall. Each time DFT relaxed it, the learned potential PET-MAD then relaxed 11 shaken copies, and DFT tried the lowest other forms that it found, and those from the wall's other places, if any. A wall's stated distance leaves out any slide or lean of under a fifth of a step. At its lowest place, the host's moves and any empty site count from a clean cell whose wall lies only about there, which can shift them by 0.1 Å or more. A climbing elastic band joins each place to the next. It began on the clean wall's path, and on another too where PET-MAD found a lower one from other orders of the moving rows. The values in r²SCAN, PBEsol, LDA and HSE06 are single points on the main method's structures, stretched to each one's own lattice, which tend to agree better than separate relaxations would. Our DFT code's energies are on a shifted 2×2×1 k-mesh, at a cutoff of 540 eV (510 in HSE06). Its search for lower electronic states was on for each of those points, which were closed shells, without spin.", "numerical_checks": "For 55 cases in AlN, GaN and ZnO, a cell of 1.5 or 2 times the area, with longer columns, changed 54 bindings by 0.012 eV on average (7% of their mean size, and 0.15 eV at most, though some under 0.04 eV rose by half or more), and one by 0.22 eV, or 46% (GaN's N vacancy with a charge of +3, which took another form in the wider cell). But the barrier through the defect, less the clean wall's, fell in 46 of the 47 that have one, on average by about 100% of its mean size, and in nine enough to change its sign. For three defects in PbTiO₃, at 2.25 times the area, those two changes were 27% and 87%. For six at HfO₂'s Pbca wall, at twice the area, they were 7% and 104%, and for a charged vacancy the second changed sign. At another of HfO₂'s (010) walls three bindings fell by 8 to 38%, most for a charged vacancy that had held the wall partway through a step. So barriers, and such bindings, hold only for the cell that is named. Other walls of fluorites, and the niobates, hadn't been compared so. In 16 cases VASP's bindings on the same structures differed by 4% on average. Three times as many shaken copies changed none of 15 defects in AlN, HfO₂ and PbTiO₃ by over 1 meV, but shakes can miss a lower form altogether. Only fluorites can have had such starts, and the method says if they did. ", "series": ["The 180° wall on (21-30), an IDB* with a kink every 2½ cells, whose step moves those kinks, in AlN, on its own relaxed lattice, with a defect at (0.333, 0.667, 0) and (0.333, 0.667, 0.5) of the non-polar parent's cell, in a supercell of 216 sites, changing the defect"], "lab_check": "No measured barrier or binding energy was found, nor any directly measured wall energy, so those are unchecked. The main method met five of six marks on walls' structure and gap, which were set beforehand. At GaN's (10-10) wall one domain's Ga layers lie 7.5 pm along c from the other's N layers, against a measured 8 ± 1 (7% less), and the wall expands by 4.7 pm, against 0 ± 4, which is the miss (1.7% of the planes' spacing; Labat et al., doi:10.1021/acsnano.5b03857). That plane is lower than (11-20), as is seen. The gap there is unchanged within 0.4%, where luminescence suggests a fall of 0.55% (arXiv:1607.04036). That met its mark only barely, so small changes of a gap shouldn't be trusted. In GaN with 31% Sc, the steps between facing columns are 2% larger for the metals, and 15% smaller for N, than those imaged in a film that its authors modelled at that share (arXiv:2312.08645).", "frame": "The wall lies in the xy plane, with the domain A above it and B below, and a step moves it upwards, so that B grows. From the non-polar parent, A's cations are shifted against its anions towards +x, and B's towards −x, and at a 90° wall both towards +z as well. A row is a line of atoms along x.", "meanings": "The binding energy is how far the lowest of the wall's places lies below the defect deep in the domain that it prefers. It's about zero or negative for a defect that repels the wall. The highest climb is the largest rise from any place to a later one as the wall passes, where steps beyond those calculated are taken to have the clean barrier.", "binding_energy_eV": {"r²SCAN+rVV10": 0.146, "r²SCAN": 0.139, "PBEsol": 0.149, "LDA": 0.153, "HSE06": 0.157}, "energy_deep_in_B_less_that_deep_in_A_eV": {"r²SCAN+rVV10": 0.297, "r²SCAN": 0.295, "PBEsol": 0.261, "LDA": 0.271, "HSE06": 0.289}, "clean_wall's_barrier_eV": {"r²SCAN+rVV10": 1.025, "r²SCAN": 1.027, "PBEsol": 0.94, "LDA": 0.976, "HSE06": 1.011}, "barrier_of_the_step_through_the_defect_upwards_and_downwards_eV": {"r²SCAN+rVV10": [0.759, 0.61], "r²SCAN": [0.771, 0.629], "PBEsol": [0.684, 0.548], "LDA": [0.708, 0.563], "HSE06": [0.761, 0.62]}, "highest_climb_to_pass_the_defect_upwards_and_downwards_eV": {"r²SCAN+rVV10": [1.548, 1.233], "r²SCAN": [1.541, 1.233], "PBEsol": [1.418, 1.126], "LDA": [1.47, 1.166], "HSE06": [1.534, 1.226]}, "agreement": "The methods agree on the sign of the defect's binding energy to the wall, and span 11% of the largest value. The methods agree on the sign of the barrier of the step through the defect, as the mean of its two directions, less the clean wall's, and span 6% of the largest value. The methods agree on the sign of the highest climb to pass the defect, in the harder direction, less the clean wall's barrier, and span 9% of the largest value.", "as_the_wall_passes": {"states": ["defect deep in A", "wall 3.4 Å below the pair's middle", "top of band 1", "wall 2.4 Å below the pair's middle", "top of band 2", "wall 1.4 Å below the pair's middle", "top of band 3", "wall 0.3 Å below the pair's middle", "top of band 4", "wall 0.4 Å above the pair's middle", "top of band 5", "wall 1.7 Å above the pair's middle", "top of band 6", "wall 2.7 Å above the pair's middle", "top of band 7", "wall 3.7 Å above the pair's middle", "defect deep in B"], "energies_eV": {"r²SCAN+rVV10": [0.0, -0.056, 0.99, 0.056, 1.087, -0.146, 0.881, -0.071, 0.688, 0.078, 1.388, 0.371, 1.402, 0.368, 1.35, 0.279, 0.297], "r²SCAN": [0.0, -0.057, 0.99, 0.055, 1.095, -0.139, 0.891, -0.063, 0.708, 0.079, 1.391, 0.371, 1.403, 0.366, 1.349, 0.277, 0.295], "PBEsol": [0.0, -0.046, 0.91, 0.045, 0.977, -0.149, 0.79, -0.09, 0.594, 0.046, 1.24, 0.316, 1.269, 0.318, 1.226, 0.247, 0.261], "LDA": [0.0, -0.047, 0.947, 0.048, 1.013, -0.153, 0.824, -0.092, 0.616, 0.053, 1.291, 0.329, 1.317, 0.33, 1.274, 0.257, 0.271], "HSE06": [0.0, -0.052, 0.974, 0.052, 1.069, -0.157, 0.855, -0.085, 0.677, 0.056, 1.35, 0.355, 1.377, 0.353, 1.325, 0.272, 0.289]}}, "in_r²SCAN+rVV10": {"clean_wall_energy_mJ_per_m2": 292, "single_domain": {"lattice_Å": {"a": 3.104, "c": 4.973}, "change_of_polarisation_as_the_wall_passes_by_Berry_phases_µC_per_cm2": 269.7}, "deep_in_A": {"Sc in place of Al": {"distances_to_the_nearest_counter_ions_Å": [2.01, 2.01, 2.01, 2.13, 2.91], "Bader_charge": 1.9}, "O in place of N": {"distances_to_the_nearest_counter_ions_Å": [1.92, 1.93, 1.93, 2.13, 2.99], "Bader_charge": -1.72}, "from_the_first_part_to_the_second_Å": [2.13, 0.0, 0.0], "furthest_move_of_a_host_atom": "N, by 0.15 Å"}, "deep_in_B": {"Sc in place of Al": {"distances_to_the_nearest_counter_ions_Å": [2.03, 2.03, 2.04, 2.06, 3.09], "Bader_charge": 1.88}, "O in place of N": {"distances_to_the_nearest_counter_ions_Å": [1.96, 1.97, 1.97, 2.02, 3.09], "Bader_charge": -1.8}, "from_the_first_part_to_the_second_Å": [3.09, 0.0, 0.0], "furthest_move_of_a_host_atom": "N, by 0.20 Å"}, "at_the_lowest_of_the_wall's_places": {"Sc in place of Al": {"distances_to_the_nearest_counter_ions_Å": [2.0, 2.0, 2.01, 2.29, 2.56], "Bader_charge": 1.91}, "O in place of N": {"distances_to_the_nearest_counter_ions_Å": [1.9, 1.91, 1.93, 2.29, 3.1], "Bader_charge": -1.74}, "from_the_first_part_to_the_second_Å": [2.29, 0.01, 0.01], "furthest_move_of_a_host_atom": "N, by 0.19 Å"}}, "from_the_last_filled_level_to_the_first_empty_one_on_the_k-mesh_deep_in_A_deep_in_B_and_at_the_lowest_place_eV": {"about": "The charged sheet bends the bands across this cell, which can narrow these by 1 eV or more, and in a squat cell its images can widen them. So they're neither the crystal's gap nor a lone defect's level.", "r²SCAN+rVV10": [4.32, 4.66, 3.97], "HSE06": [5.32, 5.46, 4.99], "with_the_walls_and_no_defect": {"r²SCAN+rVV10": 5.59, "HSE06": 6.35}}, "structure_in_r²SCAN+rVV10": {"about": "The atoms within 3.9 Å of the first-named part of the defect at the lowest of the wall's places, in Å from it.", "atoms": ["Sc 0.000 0.000 0.000", "N -0.283 1.947 0.379", "N -0.287 -1.283 1.513", "N 0.287 -0.614 -1.897", "O 2.287 0.006 0.008", "N -2.555 0.014 0.027", "Al -2.160 1.853 0.365", "Al -2.165 -1.216 1.444", "Al 2.146 -0.608 -1.815", "Al 0.343 -2.966 1.056", "Al 0.345 2.374 2.085", "Al 0.339 3.005 -1.008", "Al -0.328 -2.337 -2.152", "Al 0.341 -0.597 3.127", "Al -0.335 0.617 -3.154", "Al -2.791 -0.591 -1.787", "Al 2.850 -1.188 1.384", "Al 2.857 1.787 0.340", "N -0.220 -3.476 -0.660", "N -0.249 1.171 3.401", "N 0.245 2.353 -2.771", "N 2.241 -2.913 1.015", "N 2.243 -0.578 3.038", "N 2.247 2.336 2.023", "N 2.258 2.926 -0.991", "N -2.237 -2.322 -2.100", "N -2.218 0.604 -3.094"]}, "run_times": ["r²SCAN+rVV10 relaxation of the unit cell in our DFT code, with starts or steps proposed by the learned potential PET-MAD, and its Berry phases (4 atoms): 26 s on 8 vCPUs (AMD EPYC).", "r²SCAN+rVV10 relaxations and elastic bands of a clean wall in our DFT code, with starts or steps proposed by the learned potential PET-MAD (108 atoms): 710 s on 8 vCPUs (AMD EPYC).", "r²SCAN+rVV10 single points in our DFT code, with a search for lower electronic states, 2 runs (108 to 216 atoms): 142 to 404 s each on 8 vCPUs (AMD EPYC).", "r²SCAN+rVV10 relaxations and elastic bands of the clean wall in the defect's cell, in our DFT code, with starts or steps proposed by the learned potential PET-MAD (216 atoms): 2,170 s on 16 vCPUs (AMD EPYC).", "r²SCAN+rVV10 relaxations of the defect with the wall at one place, in our DFT code, with starts or steps proposed by the learned potential PET-MAD, 10 runs (216 atoms): 110 to 199 s each on 16 vCPUs (AMD EPYC).", "r²SCAN+rVV10 relaxations in our DFT code, where the defect's forms at the wall's places differed, from each other's (216 atoms): 285 s on 16 vCPUs (AMD EPYC).", "r²SCAN+rVV10 elastic bands of one step of the wall, in our DFT code, with starts or steps proposed by the learned potential PET-MAD, 7 runs (216 atoms): 370 to 2,207 s each on 16 vCPUs (AMD EPYC, Intel Xeon).", "r²SCAN relaxation of the unit cell in our DFT code, with starts or steps proposed by the learned potential PET-MAD, and its Berry phases (4 atoms): 22 s on 8 vCPUs (AMD EPYC).", "r²SCAN single points in our DFT code, with a search for lower electronic states (216 atoms): 356 s on 8 vCPUs (AMD EPYC).", "PBEsol relaxation of the unit cell in our DFT code, with starts or steps proposed by the learned potential PET-MAD, and its Berry phases (4 atoms): 20 s on 8 vCPUs (AMD EPYC).", "PBEsol single points in our DFT code, with a search for lower electronic states (216 atoms): 223 s on 8 vCPUs (AMD EPYC).", "LDA relaxation of the unit cell in our DFT code, with starts or steps proposed by the learned potential PET-MAD, and its Berry phases (4 atoms): 17 s on 8 vCPUs (AMD EPYC).", "LDA single points in our DFT code, with a search for lower electronic states (216 atoms): 212 s on 8 vCPUs (AMD EPYC).", "HSE06 relaxation of the unit cell in our DFT code, with starts or steps proposed by the learned potential PET-MAD (4 atoms): 19 s on 8 vCPUs (AMD EPYC).", "HSE06 single points in our DFT code, with a search for lower electronic states, 2 runs (216 atoms): 95 to 185 s each on one H200.", "r²SCAN+rVV10 single points in our DFT code, with a search for lower electronic states (216 atoms): 1,435 s on 16 vCPUs (AMD EPYC).", "r²SCAN single points in our DFT code, with a search for lower electronic states (216 atoms): 1,074 s on 16 vCPUs (AMD EPYC).", "PBEsol single points in our DFT code, with a search for lower electronic states (216 atoms): 335 s on 16 vCPUs (AMD EPYC).", "LDA single points in our DFT code, with a search for lower electronic states (216 atoms): 341 s on 16 vCPUs (AMD EPYC)."]}